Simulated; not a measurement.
{"material": "monolayer PtSe₂ on Al(100)", "family": "contacts to monolayer semiconductors", "design": {"channel": "PtSe2", "contact": "Al", "face": "(100)"}, "system": "monolayer PtSe₂ on Al(100)", "channel": "PtSe₂", "contact": "Al", "contact_structure": "fcc", "contact_face": "(100)", "method": "One unstrained sheet on a slab of the contact, relaxed in r²SCAN+rVV10 by our DFT code, with 0.1 eV of Gaussian smearing, from a structure that the learned potential PET-MAD had chosen and relaxed. The free sheet's HSE06 band edges, with spin–orbit shifts from r²SCAN in VASP, are placed by the electrostatic potential at the sheet's innermost atoms. The values are the cells' weighted mean.", "check_against_measurements": {"summary": "Against published spectra of 18 monolayers on clean conductors (such as those of Bruix et al.), hole barriers were 0.20 eV off (root mean square, and 0.64 at worst), and the change from one channel to another 0.13 eV off, while three monolayer transistors' electron barriers (Xing et al. and Liu et al.) were 0.16 to 0.63 eV under the calculated ones. The change from one contact to another is much less sure: in those spectra it was 0.23 eV off, no better than predicting no change (0.20), and in devices, mostly of thicker flakes that were calculated as one sheet, it was 0.34 eV off against 0.42, a gain that rests on one laboratory's series, with only 5 of 14 large calculated changes measured at half their size or more. One more measured contact gave no result, as its relaxation didn't settle. A later comparison, with one spectrum each of MoSSe, WSSe, PtTe₂, phosphorene, arsenene and PbI₂ (such as that of Sakano et al.), was worse: their hole barriers were 0.38 eV off (0.73 for phosphorene), and a change of channel 0.41 eV, against 0.73 for predicting none. Beyond those, only the dichalcogenides of Mo and W, PtSe₂, InSe and GaSe were compared. The other properties, the metallic compounds and most of the other contacts weren't.", "properties": {"electron barrier": {"bar": "missed, with an error of 0.23 eV in a change of contact in spectra, against 0.20 for predicting no change, though it met the bar in devices and, over all the spectra, for a change of channel", "least_change_taken_as_resolved": "0.45 eV"}, "hole barrier": {"bar": "missed, with an error of 0.23 eV in a change of contact in spectra, against 0.20 for predicting no change, though it met the bar in devices and, over all the spectra, for a change of channel", "least_change_taken_as_resolved": "0.45 eV"}}, "failed": {"a barrier's change between two contacts, against spectra": "an error in a change of 0.23 eV, against a bar of 0.40 and 0.20 for predicting no change, though it beat that against devices"}}, "limits": "This is an ideal, clean and static contact to an undoped sheet, unlike a metal that is evaporated straight onto one. The free sheet's edges are moved rigidly, which leaves out the contact's screening of the gap and the mixing of their states. Barriers read from transistors can be far lower. Only pure Fe, Co and Ni have spin, and no charge density wave is looked for, though a contact's free top layer can relax into one. The sheet can shift one thin slab's work function by up to about 0.3 eV.", "caution": "Some of these results are doubtful; see the notes after them.", "definitions": "The electron barrier is the sheet's conduction edge less the Fermi level, and the hole barrier the Fermi level less its valence edge. The spacing is between the two facing planes of atoms. The work of separation parts the two without letting either relax.", "free_sheet": {"structure": "1T", "lattice_A": [3.684, 3.684], "ionisation_energy_eV": 5.874, "electron_affinity_eV": 4.133}, "values": {"electron_barrier_eV": 0.939, "hole_barrier_eV": 0.802, "work_function_of_slab_underside_eV": 4.408, "vacuum_level_change_on_adding_sheet_eV": 0.517, "rigid_work_of_separation_J_per_m2": 0.576, "spacing_between_outer_planes_A": 2.554}, "cells": [{"contact_thickness": "5 planes", "contact_strains": [0.0119, -0.0263], "area_A2": 117.56, "weight": 0.5, "values": {"electron_barrier_eV": 0.941, "hole_barrier_eV": 0.801, "work_function_of_slab_underside_eV": 4.436, "vacuum_level_change_on_adding_sheet_eV": 0.497, "rigid_work_of_separation_J_per_m2": 0.562, "spacing_between_outer_planes_A": 2.57}, "largest_force_eV_per_A": 0.017, "structure_from_learned_potential": {"cell_A": [[0.0, 6.382, 0.0], [-18.422, 0.0, 0.0], [0.0, 0.0, 27.43]], "symbols": ["Pt", "Se", "Se", "Pt", "Se", "Se", "Pt", "Se", "Se", "Pt", "Se", "Se", "Pt", "Se", "Se", "Pt", "Se", "Se", "Pt", "Se", "Se", "Pt", "Se", "Se", "Pt", "Se", "Se", "Pt", "Se", "Se", "Al", "Al", "Al", "Al", "Al", "Al", "Al", "Al", "Al", "Al", "Al", "Al", "Al", "Al", "Al", "Al", "Al", "Al", "Al", "Al", "Al", "Al", "Al", "Al", "Al", "Al", "Al", "Al", "Al", "Al", "Al", "Al", "Al", "Al", "Al", "Al", "Al", "Al", "Al", "Al", "Al", "Al", "Al", "Al", "Al", "Al", "Al", "Al", "Al", "Al", "Al", "Al", "Al", "Al", "Al", "Al", "Al", "Al", "Al", "Al", "Al", "Al", "Al", "Al", "Al", "Al", "Al", "Al", "Al", "Al", "Al", "Al", "Al", "Al", "Al"], "positions_A": [[-24.747, 5.486, 18.868], [-24.735, 7.599, 20.208], [-22.873, 6.582, 17.486], [-26.579, 8.669, 18.904], [-26.554, 10.798, 20.257], [-24.724, 9.734, 17.485], [-21.03, 5.519, 18.915], [-21.072, 7.663, 20.257], [-19.136, 6.615, 17.667], [-22.889, 8.684, 18.87], [-22.884, 10.814, 20.204], [-20.99, 9.776, 17.524], [-17.346, 5.559, 19.056], [-17.362, 7.681, 20.405], [-15.507, 6.621, 17.694], [-19.192, 8.747, 18.996], [-19.225, 10.865, 20.345], [-17.313, 9.827, 17.739], [-13.67, 5.535, 19.075], [-13.672, 7.659, 20.43], [-11.864, 6.579, 17.726], [-15.5, 8.732, 19.078], [-15.514, 10.875, 20.428], [-13.678, 9.769, 17.714], [-9.998, 5.486, 18.99], [-9.956, 7.621, 20.332], [-8.214, 6.504, 17.516], [-11.839, 8.705, 19.05], [-11.817, 10.82, 20.404], [-10.069, 9.759, 17.618], [-2.476, 5.081, 15.096], [-1.258, 2.566, 15.096], [-0.029, 0.016, 15.161], [-4.907, 3.849, 15.127], [-3.661, 1.262, 15.129], [-8.564, 5.116, 15.137], [-7.379, 2.552, 15.134], [-6.136, 0.029, 15.115], [-11.021, 3.827, 15.157], [-9.797, 1.282, 15.102], [-14.744, 5.105, 15.103], [-13.515, 2.573, 15.174], [-12.274, 0.003, 15.188], [-17.192, 3.812, 15.189], [-15.965, 1.247, 15.145], [-1.842, 0.638, 13.131], [-0.614, 4.467, 13.131], [-17.808, 1.914, 13.131], [-4.298, 5.744, 13.131], [-3.07, 3.191, 13.131], [-7.983, 0.638, 13.131], [-6.755, 4.467, 13.131], [-5.527, 1.914, 13.131], [-10.439, 5.744, 13.131], [-9.211, 3.191, 13.131], [-14.124, 0.638, 13.131], [-12.896, 4.467, 13.131], [-11.667, 1.914, 13.131], [-16.58, 5.744, 13.131], [-15.352, 3.191, 13.131], [-1.228, 2.553, 11.093], [0.0, 0.0, 11.093], [-17.194, 3.829, 11.093], [-3.684, 1.276, 11.093], [-2.456, 5.105, 11.093], [-7.369, 2.553, 11.093], [-6.141, 0.0, 11.093], [-4.913, 3.829, 11.093], [-9.825, 1.276, 11.093], [-8.597, 5.105, 11.093], [-13.51, 2.553, 11.093], [-12.282, 0.0, 11.093], [-11.053, 3.829, 11.093], [-15.966, 1.276, 11.093], [-14.738, 5.105, 11.093], [-0.614, 4.467, 9.043], [-17.808, 1.914, 9.043], [-16.58, 5.744, 9.043], [-3.07, 3.191, 9.043], [-1.842, 0.638, 9.043], [-6.755, 4.467, 9.043], [-5.527, 1.914, 9.043], [-4.298, 5.744, 9.043], [-9.211, 3.191, 9.043], [-7.983, 0.638, 9.043], [-12.896, 4.467, 9.043], [-11.667, 1.914, 9.043], [-10.439, 5.744, 9.043], [-15.352, 3.191, 9.043], [-14.124, 0.638, 9.043], [0.0, 0.0, 7.0], [-17.194, 3.829, 7.0], [-15.966, 1.276, 7.0], [-2.456, 5.105, 7.0], [-1.228, 2.553, 7.0], [-6.141, 0.0, 7.0], [-4.913, 3.829, 7.0], [-3.684, 1.276, 7.0], [-8.597, 5.105, 7.0], [-7.369, 2.553, 7.0], [-12.282, 0.0, 7.0], [-11.053, 3.829, 7.0], [-9.825, 1.276, 7.0], [-14.738, 5.105, 7.0], [-13.51, 2.553, 7.0]]}, "structure_after_dft": {"cell_A": [[0.0, 6.382, 0.0], [-18.422, 0.0, 0.0], [0.0, 0.0, 27.43]], "symbols": ["Pt", "Se", "Se", "Pt", "Se", "Se", "Pt", "Se", "Se", "Pt", "Se", "Se", "Pt", "Se", "Se", "Pt", "Se", "Se", "Pt", "Se", "Se", "Pt", "Se", "Se", "Pt", "Se", "Se", "Pt", "Se", "Se", "Al", "Al", "Al", "Al", "Al", "Al", "Al", "Al", "Al", "Al", "Al", "Al", "Al", "Al", "Al", "Al", "Al", "Al", "Al", "Al", "Al", "Al", "Al", "Al", "Al", "Al", "Al", "Al", "Al", "Al", "Al", "Al", "Al", "Al", "Al", "Al", "Al", "Al", "Al", "Al", "Al", "Al", "Al", "Al", "Al", "Al", "Al", "Al", "Al", "Al", "Al", "Al", "Al", "Al", "Al", "Al", "Al", "Al", "Al", "Al", "Al", "Al", "Al", "Al", "Al", "Al", "Al", "Al", "Al", "Al", "Al", "Al", "Al", "Al", "Al"], "positions_A": [[-24.753, 5.495, 18.959], [-24.735, 7.608, 20.284], [-22.85, 6.57, 17.613], [-26.595, 8.676, 19.009], [-26.564, 10.811, 20.322], [-24.743, 9.734, 17.592], [-21.036, 5.513, 19.048], [-21.085, 7.654, 20.368], [-19.145, 6.6, 17.78], [-22.888, 8.688, 18.969], [-22.912, 10.815, 20.298], [-20.987, 9.773, 17.673], [-17.356, 5.541, 19.166], [-17.378, 7.663, 20.508], [-15.523, 6.602, 17.82], [-19.201, 8.731, 19.121], [-19.232, 10.85, 20.457], [-17.328, 9.806, 17.837], [-13.688, 5.521, 19.18], [-13.676, 7.647, 20.515], [-11.898, 6.565, 17.796], [-15.516, 8.716, 19.187], [-15.525, 10.853, 20.524], [-13.707, 9.759, 17.815], [-10.013, 5.49, 19.056], [-9.972, 7.617, 20.393], [-8.214, 6.53, 17.619], [-11.856, 8.699, 19.126], [-11.817, 10.813, 20.466], [-10.078, 9.75, 17.7], [-2.46, 5.095, 15.1], [-1.254, 2.562, 15.122], [-0.021, 0.008, 15.208], [-4.892, 3.842, 15.134], [-3.666, 1.259, 15.162], [-8.573, 5.109, 15.15], [-7.376, 2.554, 15.146], [-6.148, 0.022, 15.102], [-11.039, 3.826, 15.178], [-9.808, 1.276, 15.104], [-14.749, 5.103, 15.112], [-13.517, 2.565, 15.203], [-12.281, -0.002, 15.213], [-17.201, 3.808, 15.222], [-15.97, 1.253, 15.169], [-1.842, 0.638, 13.109], [-0.614, 4.467, 13.109], [-17.808, 1.914, 13.109], [-4.298, 5.744, 13.109], [-3.07, 3.191, 13.109], [-7.983, 0.638, 13.109], [-6.755, 4.467, 13.109], [-5.527, 1.914, 13.109], [-10.439, 5.744, 13.109], [-9.211, 3.191, 13.109], [-14.124, 0.638, 13.109], [-12.896, 4.467, 13.109], [-11.667, 1.914, 13.109], [-16.58, 5.744, 13.109], [-15.352, 3.191, 13.109], [-1.228, 2.553, 11.042], [0.0, 0.0, 11.042], [-17.194, 3.829, 11.042], [-3.684, 1.276, 11.042], [-2.456, 5.105, 11.042], [-7.369, 2.553, 11.042], [-6.141, 0.0, 11.042], [-4.913, 3.829, 11.042], [-9.825, 1.276, 11.042], [-8.597, 5.105, 11.042], [-13.51, 2.553, 11.042], [-12.282, 0.0, 11.042], [-11.053, 3.829, 11.042], [-15.966, 1.276, 11.042], [-14.738, 5.105, 11.042], [-0.614, 4.467, 8.981], [-17.808, 1.914, 8.981], [-16.58, 5.744, 8.981], [-3.07, 3.191, 8.981], [-1.842, 0.638, 8.981], [-6.755, 4.467, 8.981], [-5.527, 1.914, 8.981], [-4.298, 5.744, 8.981], [-9.211, 3.191, 8.981], [-7.983, 0.638, 8.981], [-12.896, 4.467, 8.981], [-11.667, 1.914, 8.981], [-10.439, 5.744, 8.981], [-15.352, 3.191, 8.981], [-14.124, 0.638, 8.981], [0.0, 0.0, 6.922], [-17.194, 3.829, 6.922], [-15.966, 1.276, 6.922], [-2.456, 5.105, 6.922], [-1.228, 2.553, 6.922], [-6.141, 0.0, 6.922], [-4.913, 3.829, 6.922], [-3.684, 1.276, 6.922], [-8.597, 5.105, 6.922], [-7.369, 2.553, 6.922], [-12.282, 0.0, 6.922], [-11.053, 3.829, 6.922], [-9.825, 1.276, 6.922], [-14.738, 5.105, 6.922], [-13.51, 2.553, 6.922]]}}, {"contact_thickness": "6 planes", "contact_strains": [0.0119, -0.0263], "area_A2": 117.56, "weight": 0.5, "values": {"electron_barrier_eV": 0.938, "hole_barrier_eV": 0.804, "work_function_of_slab_underside_eV": 4.38, "vacuum_level_change_on_adding_sheet_eV": 0.536, "rigid_work_of_separation_J_per_m2": 0.591, "spacing_between_outer_planes_A": 2.538}, "largest_force_eV_per_A": 0.026, "structure_from_learned_potential": {"cell_A": [[0.0, 6.382, 0.0], [-18.422, 0.0, 0.0], [0.0, 0.0, 29.457]], "symbols": ["Pt", "Se", "Se", "Pt", "Se", "Se", "Pt", "Se", "Se", "Pt", "Se", "Se", "Pt", "Se", "Se", "Pt", "Se", "Se", "Pt", "Se", "Se", "Pt", "Se", "Se", "Pt", "Se", "Se", "Pt", "Se", "Se", "Al", "Al", "Al", "Al", "Al", "Al", "Al", "Al", "Al", "Al", "Al", "Al", "Al", "Al", "Al", "Al", "Al", "Al", "Al", "Al", "Al", "Al", "Al", "Al", "Al", "Al", "Al", "Al", "Al", "Al", "Al", "Al", "Al", "Al", "Al", "Al", "Al", "Al", "Al", "Al", "Al", "Al", "Al", "Al", "Al", "Al", "Al", "Al", "Al", "Al", "Al", "Al", "Al", "Al", "Al", "Al", "Al", "Al", "Al", "Al", "Al", "Al", "Al", "Al", "Al", "Al", "Al", "Al", "Al", "Al", "Al", "Al", "Al", "Al", "Al", "Al", "Al", "Al", "Al", "Al", "Al", "Al", "Al", "Al", "Al", "Al", "Al", "Al", "Al", "Al"], "positions_A": [[-24.753, 5.493, 20.894], [-24.741, 7.606, 22.234], [-22.879, 6.588, 19.513], [-26.585, 8.675, 20.928], [-26.56, 10.804, 22.282], [-24.73, 9.74, 19.511], [-21.038, 5.523, 20.939], [-21.079, 7.666, 22.282], [-19.142, 6.618, 19.693], [-22.895, 8.69, 20.895], [-22.891, 10.82, 22.229], [-20.997, 9.78, 19.551], [-17.354, 5.564, 21.085], [-17.372, 7.686, 22.434], [-15.515, 6.627, 19.727], [-19.199, 8.751, 21.021], [-19.234, 10.868, 22.371], [-17.319, 9.832, 19.768], [-13.676, 5.54, 21.102], [-13.677, 7.663, 22.457], [-11.871, 6.583, 19.752], [-15.507, 8.737, 21.109], [-15.521, 10.88, 22.456], [-13.686, 9.773, 19.743], [-10.003, 5.492, 21.014], [-9.961, 7.626, 22.356], [-8.219, 6.511, 19.543], [-11.845, 8.71, 21.075], [-11.822, 10.825, 22.428], [-10.075, 9.765, 19.644], [-2.474, 5.083, 17.11], [-1.255, 2.565, 17.11], [-0.027, 0.015, 17.183], [-4.906, 3.849, 17.144], [-3.66, 1.262, 17.149], [-8.564, 5.115, 17.155], [-7.378, 2.551, 17.155], [-6.136, 0.028, 17.13], [-11.023, 3.828, 17.177], [-9.798, 1.282, 17.115], [-14.744, 5.106, 17.114], [-13.515, 2.574, 17.196], [-12.274, 0.005, 17.21], [-17.192, 3.813, 17.213], [-15.964, 1.248, 17.166], [-1.842, 0.638, 15.148], [-0.614, 4.467, 15.148], [-17.808, 1.914, 15.148], [-4.298, 5.744, 15.148], [-3.07, 3.191, 15.148], [-7.983, 0.638, 15.148], [-6.755, 4.467, 15.148], [-5.527, 1.914, 15.148], [-10.439, 5.744, 15.148], [-9.211, 3.191, 15.148], [-14.124, 0.638, 15.148], [-12.896, 4.467, 15.148], [-11.667, 1.914, 15.148], [-16.58, 5.744, 15.148], [-15.352, 3.191, 15.148], [-1.228, 2.553, 13.124], [0.0, 0.0, 13.124], [-17.194, 3.829, 13.124], [-3.684, 1.276, 13.124], [-2.456, 5.105, 13.124], [-7.369, 2.553, 13.124], [-6.141, 0.0, 13.124], [-4.913, 3.829, 13.124], [-9.825, 1.276, 13.124], [-8.597, 5.105, 13.124], [-13.51, 2.553, 13.124], [-12.282, 0.0, 13.124], [-11.053, 3.829, 13.124], [-15.966, 1.276, 13.124], [-14.738, 5.105, 13.124], [-0.614, 4.467, 11.083], [-17.808, 1.914, 11.083], [-16.58, 5.744, 11.083], [-3.07, 3.191, 11.083], [-1.842, 0.638, 11.083], [-6.755, 4.467, 11.083], [-5.527, 1.914, 11.083], [-4.298, 5.744, 11.083], [-9.211, 3.191, 11.083], [-7.983, 0.638, 11.083], [-12.896, 4.467, 11.083], [-11.667, 1.914, 11.083], [-10.439, 5.744, 11.083], [-15.352, 3.191, 11.083], [-14.124, 0.638, 11.083], [0.0, 0.0, 9.046], [-17.194, 3.829, 9.046], [-15.966, 1.276, 9.046], [-2.456, 5.105, 9.046], [-1.228, 2.553, 9.046], [-6.141, 0.0, 9.046], [-4.913, 3.829, 9.046], [-3.684, 1.276, 9.046], [-8.597, 5.105, 9.046], [-7.369, 2.553, 9.046], [-12.282, 0.0, 9.046], [-11.053, 3.829, 9.046], [-9.825, 1.276, 9.046], [-14.738, 5.105, 9.046], [-13.51, 2.553, 9.046], [-17.808, 1.914, 7.0], [-16.58, 5.744, 7.0], [-15.352, 3.191, 7.0], [-1.842, 0.638, 7.0], [-0.614, 4.467, 7.0], [-5.527, 1.914, 7.0], [-4.298, 5.744, 7.0], [-3.07, 3.191, 7.0], [-7.983, 0.638, 7.0], [-6.755, 4.467, 7.0], [-11.667, 1.914, 7.0], [-10.439, 5.744, 7.0], [-9.211, 3.191, 7.0], [-14.124, 0.638, 7.0], [-12.896, 4.467, 7.0]]}, "structure_after_dft": {"cell_A": [[0.0, 6.382, 0.0], [-18.422, 0.0, 0.0], [0.0, 0.0, 29.457]], "symbols": ["Pt", "Se", "Se", "Pt", "Se", "Se", "Pt", "Se", "Se", "Pt", "Se", "Se", "Pt", "Se", "Se", "Pt", "Se", "Se", "Pt", "Se", "Se", "Pt", "Se", "Se", "Pt", "Se", "Se", "Pt", "Se", "Se", "Al", "Al", "Al", "Al", "Al", "Al", "Al", "Al", "Al", "Al", "Al", "Al", "Al", "Al", "Al", "Al", "Al", "Al", "Al", "Al", "Al", "Al", "Al", "Al", "Al", "Al", "Al", "Al", "Al", "Al", "Al", "Al", "Al", "Al", "Al", "Al", "Al", "Al", "Al", "Al", "Al", "Al", "Al", "Al", "Al", "Al", "Al", "Al", "Al", "Al", "Al", "Al", "Al", "Al", "Al", "Al", "Al", "Al", "Al", "Al", "Al", "Al", "Al", "Al", "Al", "Al", "Al", "Al", "Al", "Al", "Al", "Al", "Al", "Al", "Al", "Al", "Al", "Al", "Al", "Al", "Al", "Al", "Al", "Al", "Al", "Al", "Al", "Al", "Al", "Al"], "positions_A": [[-24.758, 5.504, 20.934], [-24.743, 7.615, 22.261], [-22.859, 6.58, 19.58], [-26.597, 8.685, 20.982], [-26.561, 10.813, 22.306], [-24.743, 9.744, 19.563], [-21.041, 5.52, 21.013], [-21.089, 7.66, 22.338], [-19.144, 6.605, 19.757], [-22.896, 8.696, 20.946], [-22.914, 10.827, 22.269], [-20.995, 9.774, 19.634], [-17.36, 5.546, 21.152], [-17.386, 7.672, 22.492], [-15.525, 6.609, 19.804], [-19.202, 8.734, 21.094], [-19.249, 10.853, 22.429], [-17.325, 9.814, 19.822], [-13.687, 5.524, 21.164], [-13.68, 7.645, 22.504], [-11.892, 6.575, 19.792], [-15.518, 8.721, 21.175], [-15.526, 10.86, 22.51], [-13.705, 9.762, 19.807], [-10.013, 5.499, 21.051], [-9.966, 7.633, 22.383], [-8.224, 6.538, 19.594], [-11.855, 8.706, 21.122], [-11.821, 10.823, 22.463], [-10.083, 9.763, 19.688], [-2.456, 5.096, 17.114], [-1.245, 2.564, 17.132], [-0.015, 0.007, 17.21], [-4.892, 3.85, 17.148], [-3.659, 1.264, 17.164], [-8.576, 5.102, 17.161], [-7.378, 2.555, 17.157], [-6.149, 0.03, 17.12], [-11.04, 3.832, 17.192], [-9.814, 1.277, 17.119], [-14.746, 5.1, 17.121], [-13.516, 2.558, 17.213], [-12.279, -0.0, 17.223], [-17.194, 3.812, 17.228], [-15.967, 1.255, 17.184], [-1.842, 0.638, 15.132], [-0.614, 4.467, 15.132], [-17.808, 1.914, 15.132], [-4.298, 5.744, 15.132], [-3.07, 3.191, 15.132], [-7.983, 0.638, 15.132], [-6.755, 4.467, 15.132], [-5.527, 1.914, 15.132], [-10.439, 5.744, 15.132], [-9.211, 3.191, 15.132], [-14.124, 0.638, 15.132], [-12.896, 4.467, 15.132], [-11.667, 1.914, 15.132], [-16.58, 5.744, 15.132], [-15.352, 3.191, 15.132], [-1.228, 2.553, 13.093], [0.0, 0.0, 13.093], [-17.194, 3.829, 13.093], [-3.684, 1.276, 13.093], [-2.456, 5.105, 13.093], [-7.369, 2.553, 13.093], [-6.141, 0.0, 13.093], [-4.913, 3.829, 13.093], [-9.825, 1.276, 13.093], [-8.597, 5.105, 13.093], [-13.51, 2.553, 13.093], [-12.282, 0.0, 13.093], [-11.053, 3.829, 13.093], [-15.966, 1.276, 13.093], [-14.738, 5.105, 13.093], [-0.614, 4.467, 11.058], [-17.808, 1.914, 11.058], [-16.58, 5.744, 11.058], [-3.07, 3.191, 11.058], [-1.842, 0.638, 11.058], [-6.755, 4.467, 11.058], [-5.527, 1.914, 11.058], [-4.298, 5.744, 11.058], [-9.211, 3.191, 11.058], [-7.983, 0.638, 11.058], [-12.896, 4.467, 11.058], [-11.667, 1.914, 11.058], [-10.439, 5.744, 11.058], [-15.352, 3.191, 11.058], [-14.124, 0.638, 11.058], [0.0, 0.0, 9.024], [-17.194, 3.829, 9.024], [-15.966, 1.276, 9.024], [-2.456, 5.105, 9.024], [-1.228, 2.553, 9.024], [-6.141, 0.0, 9.024], [-4.913, 3.829, 9.024], [-3.684, 1.276, 9.024], [-8.597, 5.105, 9.024], [-7.369, 2.553, 9.024], [-12.282, 0.0, 9.024], [-11.053, 3.829, 9.024], [-9.825, 1.276, 9.024], [-14.738, 5.105, 9.024], [-13.51, 2.553, 9.024], [-17.808, 1.914, 6.977], [-16.58, 5.744, 6.977], [-15.352, 3.191, 6.977], [-1.842, 0.638, 6.977], [-0.614, 4.467, 6.977], [-5.527, 1.914, 6.977], [-4.298, 5.744, 6.977], [-3.07, 3.191, 6.977], [-7.983, 0.638, 6.977], [-6.755, 4.467, 6.977], [-11.667, 1.914, 6.977], [-10.439, 5.744, 6.977], [-9.211, 3.191, 6.977], [-14.124, 0.638, 6.977], [-12.896, 4.467, 6.977]]}}], "notes_on_the_results": {"known_limit": "For monolayer PtSe₂ on Al(100), the barriers depend on where in the sheet its HSE06 edges are lined up. If r²SCAN+rVV10's potential is read at the face that is away from the contact, in place of the innermost atoms, the electron barrier is about 0.23 eV lower, and the hole barrier as much higher, which is 13% of the sheet's gap. Which reading is the better is untested here, so that is an uncertainty, and not a correction. Both come from the same runs of our DFT code, and differ because the contact doesn't shift the potential evenly through the sheet."}, "run_times": ["starting structure from the learned potential PET-MAD, 2 runs (105 to 120 atoms): 68 to 94 s each on 16 vCPUs (AMD EPYC).", "r²SCAN+rVV10 relaxation in our DFT code, 2 runs (105 to 120 atoms): 184 to 215 s each on 60 vCPUs (AMD EPYC, Intel Xeon).", "r²SCAN+rVV10 single point in our DFT code, 2 runs (105 to 120 atoms): 88 to 120 s each on 60 vCPUs (Intel Xeon).", "r²SCAN+rVV10 single points on the whole and its two parts in our DFT code, 2 runs (105 to 120 atoms): 140 to 152 s each on 60 vCPUs (Intel Xeon)."]}